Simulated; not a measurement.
{"formula": "HfZr2NbN4", "space_group": "P2/m", "property": "electric field gradients and quadrupole couplings", "method": {"name": "r²SCAN", "program": "dft", "known_error": "In our tests on 74 crystals, 83 quadrupole couplings of various elements lay typically 10% from the measured ones, and within 25% four times in five, though small ones can be far off."}, "notes": ["The gradients are for atoms at rest. Vzz is the tensor's principal value of largest size. A coupling is the size of eQVzz/h, for the isotope's tabulated quadrupole moment Q (Stone, IAEA, INDC(NDS)-0833, 2021). A site's number counts its element's sites in the structure's order.", "Spin–orbit coupling is left out, which can move the gradients at and beside Hf. In our tests it moved some heavy elements' by next to nothing, and Bi's in Bi₂Se₃ by over half."], "caution": "Some of these results are doubtful; see the notes after them.", "values": {"sites": {"Hf": {"Vzz_1e21_V_per_m2": 2.06, "asymmetry": 0.4, "isotope": "177Hf", "quadrupole_coupling_size_MHz": 168, "highest_NQR_line_MHz": 35.4}, "Zr1": {"Vzz_1e21_V_per_m2": -0.87, "asymmetry": 0.83, "isotope": "91Zr", "quadrupole_coupling_size_MHz": 3.72, "highest_NQR_line_MHz": 1.01}, "Zr2": {"Vzz_1e21_V_per_m2": -0.84, "asymmetry": 0.09, "isotope": "91Zr", "quadrupole_coupling_size_MHz": 3.56, "highest_NQR_line_MHz": 1.07}, "Nb": {"Vzz_1e21_V_per_m2": -1.02, "asymmetry": 0.9, "Vzz_axis": "at 76° to its shortest bond (to N)", "isotope": "93Nb", "quadrupole_coupling_size_MHz": 7.87, "highest_NQR_line_MHz": 1.22}, "N1": {"Vzz_1e21_V_per_m2": -0.58, "asymmetry": 0.05, "isotope": "14N", "quadrupole_coupling_size_MHz": 0.288, "highest_NQR_line_MHz": 0.22}, "N2": {"Vzz_1e21_V_per_m2": 0.56, "asymmetry": 0.19, "isotope": "14N", "quadrupole_coupling_size_MHz": 0.275, "highest_NQR_line_MHz": 0.219}}}, "structure": {"cell": {"a": 5.534, "b": 3.202, "c": 5.556, "beta": 109.48}, "sites": [["Hf", "1a", 0, 0, 0], ["Zr", "1e", 0.5, 0.5, 0], ["Zr", "1g", 0.5, 0, 0.5], ["Nb", "1f", 0, 0.5, 0.5], ["N", "2m", 0.2467, 0, 0.7536], ["N", "2n", 0.2441, 0.5, 0.242]], "relaxed_in": "r²SCAN", "starting_structure": "a calculated one from the Alexandria database"}, "ground_state": {"method": "r²SCAN", "program": "dft", "energy_above_hull_meV_per_atom": 79, "magnetic_order": "none"}, "notes_on_the_results": {"notes": ["At Nb, a coarser mesh of k-points changes the gradient by 6%.", "By Löwdin's projections, Nb's d orbitals hold 3.95 electrons, and dxy + dx²−y² − (dxz + dyz)/2 − dz² is −0.05, with z along the axis of Vzz. These counts move charge from anions to cations, so they compare only between sites with like neighbours, and to about 0.03 electron. A positive imbalance makes Vzz more positive, but uneven p orbitals, which aren't counted, often outweigh it.", "At Hf, Zr1, Zr2, N1 and N2, a coarser mesh of k-points may change the gradient by up to a quarter, or by 0.04 × 10²¹ V/m² where it is small.", "Where the asymmetry is near 1, Vzz's sign and axis say little."]}, "run_times": {"this_property": ["r²SCAN single point with electric field gradients, 2 runs (8 atoms): 15 s (1,920 k-points) and 28 s (4,368 k-points) on 16 vCPUs (AMD EPYC).", "r²SCAN single point (8 atoms, 972 k-points): 12 s on 16 vCPUs (AMD EPYC).", "Together these used 15 vCPU-minutes."]}}